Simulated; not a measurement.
{"formula": "La6AgIn3", "space_group": "P2_1/m", "property": "Bader charges", "method": {"name": "r²SCAN, with Bader's analysis of the density", "program": "our DFT code", "known_error": "In our tests on over 100 crystals, our DFT code's and VASP's mean charges of an element differed by 0.01 e in the median, and by about 0.3 e at most, in perchlorates, where our DFT code's match a calculation with all the electrons."}, "notes": ["Sites are numbered by element in the order of the structure's list, and are given only where an element's atoms differ by 0.05 e or more.", "A Bader charge is not an oxidation state: in a salt it's usually smaller, and in an alloy it also counts how the atoms share the space.", "Our own script averages the atoms' charges, and gives any maximum of the density on a bond between two like atoms of a non-metal or metalloid to those atoms.", "Electrons between the atoms, as in an electride, count as an atom's unless the density has a maximum there."], "structure": {"cell": {"a": 9.828, "b": 5.461, "c": 12.15, "beta": 106.84}, "sites": [["La", "2e", 0.036, 0.25, 0.4145], ["La", "2e", 0.2563, 0.25, 0.0031], ["La", "2e", 0.375, 0.25, 0.3568], ["La", "2e", 0.4134, 0.25, 0.6221], ["La", "2e", 0.6496, 0.25, 0.184], ["La", "2e", 0.8382, 0.25, 0.8264], ["Ag", "2e", 0.5418, 0.25, 0.8987], ["In", "2e", 0.1273, 0.25, 0.7217], ["In", "2e", 0.731, 0.25, 0.5251], ["In", "2e", 0.964, 0.25, 0.1212]], "relaxed_in": "r²SCAN", "starting_structure": "a calculated one from the Alexandria database"}, "values": {"mean_charges_e": {"La": 0.93, "Ag": -1.52, "In": -1.36}, "charges_of_unlike_sites_e": {"La1": 1.1, "La2": 1.12, "La3": 0.45, "La4": 0.73, "La5": 1.14, "La6": 1.06, "In1": -1.24, "In2": -1.51, "In3": -1.33}, "mean_basin_volumes_Å3": {"La": 28.1, "Ag": 33.8, "In": 36.6}}, "ground_state": {"method": "r²SCAN", "program": "our DFT code", "energy_above_hull_meV_per_atom": 48, "magnetic_order": "none"}, "run_times": {"this_property": ["Our DFT code, r²SCAN single point with Bader charges (20 atoms, 150 k-points): 34 s on 16 vCPUs (AMD EPYC)."]}}